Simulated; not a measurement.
{"formula": "AuRhCl4", "space_group": "C2/c", "property": "electric field gradients and quadrupole couplings", "method": {"name": "r²SCAN+rVV10", "program": "dft", "known_error": "These runs use's own PAW data, which differ from the ground state's."}, "notes": ["The gradients are for atoms at rest. Vzz is the tensor's principal value of largest size. A coupling is the size of eQVzz/h, for the isotope's tabulated quadrupole moment Q (Stone, IAEA, INDC(NDS)-0833, 2021). A site's number counts its element's sites in the structure's order.", "Spin–orbit coupling is left out, which can move the gradients at and beside Au. In our tests it moved some heavy elements' by next to nothing, and Bi's in Bi₂Se₃ by over half.", "The remaining notes are on the crystal's structure and ground state.", "In our tests on compounds of Rh, Ir, Pd, Pt or Au with oxygen or a halogen, the gap in r²SCAN+rVV10 was typically 30 to 50% narrower than HSE06's, which may itself be too wide."], "structure": {"cell": {"a": 6.615, "b": 16.237, "c": 5.986, "beta": 89.98}, "sites": [["Au", "4e", 0, 0.1559, 0.25], ["Rh", "4e", 0, 0.5526, 0.25], ["Cl", "8f", 0.2006, 0.4517, 0.0728], ["Cl", "8f", 0.1927, 0.3434, 0.5821]], "relaxed_in": "r²SCAN+rVV10", "starting_structure": "a calculated one from the Alexandria database"}, "values": {"sites": {"Au": {"Vzz_1e21_V_per_m2": -38.2, "asymmetry": 0.06, "Vzz_axis": "towards a neighbouring Cl", "isotope": "197Au", "quadrupole_coupling_size_MHz": 505, "highest_NQR_line_MHz": 253}, "Rh": {"Vzz_1e21_V_per_m2": 2.59, "asymmetry": 0.1}, "Cl1": {"Vzz_1e21_V_per_m2": -21.4, "asymmetry": 0.29, "isotope": "35Cl", "quadrupole_coupling_size_MHz": 42.3, "highest_NQR_line_MHz": 21.4}, "Cl2": {"Vzz_1e21_V_per_m2": -20.1, "asymmetry": 0.63, "isotope": "35Cl", "quadrupole_coupling_size_MHz": 39.7, "highest_NQR_line_MHz": 21.1}}}, "ground_state": {"method": "r²SCAN+rVV10", "program": "dft", "energy_above_hull_meV_per_atom": 70, "magnetic_order": "none"}, "notes_on_the_results": {"notes": ["By Löwdin's projections in the DFT code, Au's d orbitals hold 9.67 electrons, and dxy + dx²−y² − (dxz + dyz)/2 − dz² is +0.28, with z along the axis of Vzz. These counts move charge from anions to cations, so they compare only between sites with like neighbours, and to about 0.03 electron. A positive imbalance makes Vzz more positive, but uneven p orbitals, which aren't counted, often outweigh it.", "The gradient at Au is less sure than the known error says. Those of linear gold(I) were 11 to 38% too small, and those of square-planar gold(III) up to 1.9 mm/s off, most of all where the measured one is near zero."]}, "run_times": {"this_property": ["r²SCAN+rVV10 single point with electric field gradients (12 atoms, 135 k-points): 19 s on 4 vCPUs (Intel Xeon).", "r²SCAN+rVV10 single point (12 atoms, 135 k-points): 11 s on 16 vCPUs (Intel Xeon).", "Together these used 4.2 vCPU-minutes."]}}